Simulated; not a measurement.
{"formula": "ZrAl2", "space_group": "P6_3/mmc", "property": "relaxed structure and ground state", "method": {"name": "rVV10", "program": "VASP 6.6.1", "in_general": "The crystal is relaxed with density functional theory in VASP, a plane-wave PAW code, using rVV10, a nonlocal van der Waals functional, with spin. DFT starts from a learned potential's guess (PET-MAD or PET-OMat) where that lies near the starting structure, and from the starting structure too where the guess goes far. A few collinear magnetic orders are tried wherever a moment survives, and the relaxation keeps the starting symmetry unless such an order lowers it. All this is at 0 K, for perfectly ordered crystals, without zero-point energy, spin–orbit coupling or a Hubbard U. VASP gives the energies, forces and stresses, and our own optimiser moves the atoms and the cell, with the stress corrected for the finite cutoff."}, "structure": {"cell": {"a": 5.296, "c": 8.773}, "sites": [["Zr", "4f", "1/3", "2/3", 0.0648], ["Al", "2a", 0, 0, 0], ["Al", "6h", 0.8293, 0.6586, 0.25]], "relaxed_in": "rVV10", "starting_structure": "a calculated one from the Materials Project", "before_relaxation": {"space_group": "P6_3/mmc", "cell": {"a": 5.276, "c": 8.739}, "sites": [["Zr", "4f", "1/3", "2/3", 0.0651], ["Al", "2a", 0, 0, 0], ["Al", "6h", 0.8293, 0.6586, 0.25]]}}, "values": {"volume_Å3_per_atom": 17.76, "density_g_per_cm3": 4.53, "formation_energy_eV_per_atom": -0.544, "band_gap_eV": 0.0, "magnetic_order": "none"}, "notes_on_the_results": {"notes": ["Relaxed ZrAl₂: space group P6_3/mmc, 12 atoms in the primitive cell, 17.76 Å³ per atom, 4.53 g/cm³", "Neighbours: Zr has 12 Al (9 at 3.11 and 3 at 3.14 Å) and 4 Zr (1 at 3.25 and 3 at 3.26 Å). Al1 has 6 Al at 2.69 Å and 6 Zr at 3.11 Å [icosahedron]. Al2 has 6 Al (2 at 2.58, 2 at 2.69 and 2 at 2.71 Å) and 6 Zr (4 at 3.11 and 2 at 3.14 Å) [icosahedron].", "Formation energy: −0.544 eV per atom, from hcp Zr (space group P6_3/mmc) and fcc Al (space group Fm-3m).", "Magnetism: no moments. No lower state came from starting with parallel spins.", "Band gap (rVV10): none, so it is a metal. The density of states at the Fermi level, averaged over about 0.1 eV, is 0.35 per eV per atom."]}, "run_times": {"this_calculation": ["VASP, rVV10 single point, 4 runs (12 atoms): from 38 s (32 k-points, spin-polarised, light settings) to 73 s (320 k-points) on 16 vCPUs, summing to 3.5 min.", "The learned potential PET-OMat, finite-difference Hessian to precondition DFT's relaxation, 2 runs (12 atoms): 8 to 10 s each on 4 vCPUs (AMD EPYC).", "VASP, rVV10 relaxation, 2 runs (12 atoms): 2.2 min (144 k-points, 4 steps) and 3.2 min (320 k-points, 3 steps) on 16 vCPUs (AMD EPYC).", "VASP, rVV10 single point with band energies (12 atoms, 320 k-points, bands at 64 k-points): 1.7 min on 16 vCPUs (AMD EPYC).", "Together these used 2.8 vCPU-hours."]}}